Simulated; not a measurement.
{"material": "amorphous LuNbO₄ on 4H-SiC", "family": "amorphous insulators on GaN and silicon carbide", "design": {"channel": "4H-SiC", "host": "Nb", "guest": "Lu", "share": 0.5, "nitrogen": 0}, "what": "one periodic stack of amorphous LuNbO₄ and 4H-SiC(0001), with two interfaces", "formula": "Lu15Nb15C120H24O72Si120", "method": "Quenched from the melt with the learned potential PET-MAD, and partly relaxed in r²SCAN with the channel's inner planes held. The barriers use this stack's line-up, HSE06 edges for the channel, and dielectric-dependent PBE0 edges for the vibrating glass. The channel is two mirrored halves, whose backs are capped with hydrogen and face each other across a gap.", "check_against_measurements": {"summary": "Barriers for holes were compared with 18 photoemission values from three groups, mostly of simple oxides on GaN. A change of insulator within one group's values was 0.63 eV off, against 1.03 eV for predicting no change, but among the metal oxides alone it was hardly better than predicting no change. Barriers for electrons failed the same check (1.6 eV off, no better than no change), and oxynitrides, the interface's own dipole and the other properties are unchecked.", "properties": {"barrier for holes": {"bar": "missed, with an error in a change of 0.63 eV, where 0.5 was allowed and predicting no change gives 1.03", "least_change_taken_as_resolved": "0.65 eV"}}, "failed": {"barrier for electrons": "an error in a change of 1.63 eV, against a bar of 0.50 and 1.60 for predicting no change"}}, "known_limit": "Against 12 measured cases on GaN and SiC, ten of this method's conduction edges were within about 0.8 eV, as often high as low. MgO's was about 3 eV too low, and that of an oxide of Al and Ti 1.5 eV too high. So a change in the barrier for electrons between insulators was no better than predicting none.", "caveats": ["By our own rule, a cell is partly crystallised if its cations' strongest Bragg peak is over half a perfect crystal's. Glassy ones have 0.15 to 0.4 of it, and some lie between.", "The hybrid's gaps of these glasses can miss those of real films by about 2 eV either way. Silica's is 9.9 eV against a measured 8.9 (Afanas'ev and Stesmans, 2000), and MgO's barriers on GaN are 2.3 eV for holes and 0.1 for electrons, against a measured 1.2 and 2.8 (Supardan and colleagues, 2019)."], "quench_ps": 13.8, "partly_crystallised": false, "strongest_bragg_peak_of_the_cations": 0.319, "barriers_ev": {"electrons": 0.061, "holes": 2.194}, "r2scan_gap_at_one_k_point_ev": 1.244, "largest_force_left_ev_angstrom": 0.724, "structure_from_learned_potential": {"lattice_angstrom": [[9.228, 5.328, 0.0], [-9.228, 5.328, 0.0], [0.0, 0.0, 43.882]], "sites_fractional": [["Si", 0.0062, 0.5056, 0.6257], ["Si", 0.1638, 0.8313, 0.6232], ["Si", 0.0057, 0.0025, 0.6253], ["Si", 0.171, 0.3356, 0.6252], ["Si", 0.3318, 0.6707, 0.6249], ["Si", 0.3349, 0.1705, 0.6223], ["Si", 0.4987, 0.5034, 0.6224], ["Si", 0.6688, 0.8381, 0.6162], ["Si", 0.5041, 0.0112, 0.6264], ["Si", 0.6666, 0.3357, 0.6253], ["Si", 0.8364, 0.6757, 0.6254], ["Si", 0.838, 0.1734, 0.6267], ["C", 0.1687, 0.6687, 0.6088], ["C", 0.3343, 0.0016, 0.6106], ["C", 0.1672, 0.1691, 0.6095], ["C", 0.3331, 0.5044, 0.61], ["C", 0.5011, 0.8392, 0.6116], ["C", 0.5026, 0.3381, 0.6092], ["C", 0.6671, 0.6693, 0.6094], ["C", 0.8375, 0.0045, 0.6111], ["C", 0.671, 0.1715, 0.6107], ["C", 0.8355, 0.5051, 0.6123], ["C", 0.0005, 0.8369, 0.6093], ["C", 0.0039, 0.337, 0.6112], ["Si", 0.1665, 0.6662, 0.5668], ["Si", 0.3336, 0.0003, 0.5674], ["Si", 0.1665, 0.1669, 0.567], ["Si", 0.332, 0.5001, 0.5671], ["Si", 0.4992, 0.8345, 0.5669], ["Si", 0.5005, 0.3339, 0.5667], ["Si", 0.667, 0.6665, 0.5661], ["Si", 0.8349, 0.0017, 0.5668], ["Si", 0.6677, 0.168, 0.5677], ["Si", 0.8342, 0.5009, 0.5682], ["Si", 0.0003, 0.8339, 0.567], ["Si", 0.0006, 0.3343, 0.5679], ["C", 0.1667, 0.5, 0.5529], ["C", 0.3333, 0.8333, 0.5529], ["C", 0.1667, 1.0, 0.5529], ["C", 0.3333, 0.3333, 0.5529], ["C", 0.5, 0.6667, 0.5529], ["C", 0.5, 0.1667, 0.5529], ["C", 0.6667, 0.5, 0.5529], ["C", 0.8333, 0.8333, 0.5529], ["C", 0.6667, 1.0, 0.5529], ["C", 0.8333, 0.3333, 0.5529], ["C", 0.0, 0.6667, 0.5529], ["C", 0.0, 0.1667, 0.5529], ["Si", 0.1667, 0.5, 0.5097], ["Si", 0.3333, 0.8333, 0.5097], ["Si", 0.1667, 1.0, 0.5097], ["Si", 0.3333, 0.3333, 0.5097], ["Si", 0.5, 0.6667, 0.5097], ["Si", 0.5, 0.1667, 0.5097], ["Si", 0.6667, 0.5, 0.5097], ["Si", 0.8333, 0.8333, 0.5097], ["Si", 0.6667, 1.0, 0.5097], ["Si", 0.8333, 0.3333, 0.5097], ["Si", 0.0, 0.6667, 0.5097], ["Si", 0.0, 0.1667, 0.5097], ["C", 0.1667, 0.6667, 0.4954], ["C", 0.3333, 0.0, 0.4954], ["C", 0.1667, 0.1667, 0.4954], ["C", 0.3333, 0.5, 0.4954], ["C", 0.5, 0.8333, 0.4954], ["C", 0.5, 0.3333, 0.4954], ["C", 0.6667, 0.6667, 0.4954], ["C", 0.8333, 0.0, 0.4954], ["C", 0.6667, 0.1667, 0.4954], ["C", 0.8333, 0.5, 0.4954], ["C", 0.0, 0.8333, 0.4954], ["C", 0.0, 0.3333, 0.4954], ["Si", 0.1667, 0.6667, 0.4524], ["Si", 0.3333, 0.0, 0.4524], ["Si", 0.1667, 0.1667, 0.4524], ["Si", 0.3333, 0.5, 0.4524], ["Si", 0.5, 0.8333, 0.4524], ["Si", 0.5, 0.3333, 0.4524], ["Si", 0.6667, 0.6667, 0.4524], ["Si", 0.8333, 0.0, 0.4524], ["Si", 0.6667, 0.1667, 0.4524], ["Si", 0.8333, 0.5, 0.4524], ["Si", 0.0, 0.8333, 0.4524], ["Si", 0.0, 0.3333, 0.4524], ["C", 1.0, 0.5, 0.4381], ["C", 0.1667, 0.8333, 0.4381], ["C", 0.0, 0.0, 0.4381], ["C", 0.1667, 0.3333, 0.4381], ["C", 0.3333, 0.6667, 0.4381], ["C", 0.3333, 0.1667, 0.4381], ["C", 0.5, 0.5, 0.4381], ["C", 0.6667, 0.8333, 0.4381], ["C", 0.5, 1.0, 0.4381], ["C", 0.6667, 0.3333, 0.4381], ["C", 0.8333, 0.6667, 0.4381], ["C", 0.8333, 0.1667, 0.4381], ["Si", 1.0, 0.5, 0.395], ["Si", 0.1667, 0.8333, 0.395], ["Si", 0.0, 0.0, 0.395], ["Si", 0.1667, 0.3333, 0.395], ["Si", 0.3333, 0.6667, 0.395], ["Si", 0.3333, 0.1667, 0.395], ["Si", 0.5, 0.5, 0.395], ["Si", 0.6667, 0.8333, 0.395], ["Si", 0.5, 1.0, 0.395], ["Si", 0.6667, 0.3333, 0.395], ["Si", 0.8333, 0.6667, 0.395], ["Si", 0.8333, 0.1667, 0.395], ["C", 0.1667, 0.6667, 0.3806], ["C", 0.3333, 0.0, 0.3806], ["C", 0.1667, 0.1667, 0.3806], ["C", 0.3333, 0.5, 0.3806], ["C", 0.5, 0.8333, 0.3806], ["C", 0.5, 0.3333, 0.3806], ["C", 0.6667, 0.6667, 0.3806], ["C", 0.8333, 0.0, 0.3806], ["C", 0.6667, 0.1667, 0.3806], ["C", 0.8333, 0.5, 0.3806], ["C", 0.0, 0.8333, 0.3806], ["C", 0.0, 0.3333, 0.3806], ["H", 0.1667, 0.6667, 0.3562], ["H", 0.3333, 0.0, 0.3562], ["H", 0.1667, 0.1667, 0.3562], ["H", 0.3333, 0.5, 0.3562], ["H", 0.5, 0.8333, 0.3562], ["H", 0.5, 0.3333, 0.3562], ["H", 0.6667, 0.6667, 0.3562], ["H", 0.8333, 0.0, 0.3562], ["H", 0.6667, 0.1667, 0.3562], ["H", 0.8333, 0.5, 0.3562], ["H", 0.0, 0.8333, 0.3562], ["H", 0.0, 0.3333, 0.3562], ["Si", 0.9964, 0.4998, 0.0001], ["Si", 0.1658, 0.8361, 0.0004], ["Si", 0.9973, 0.9999, 0.9982], ["Si", 0.1641, 0.3332, 0.9997], ["Si", 0.3332, 0.6688, 0.9989], ["Si", 0.3295, 0.1673, 0.9983], ["Si", 0.4982, 0.5046, 0.9994], ["Si", 0.666, 0.832, 0.0004], ["Si", 0.5025, 0.0022, 0.9988], ["Si", 0.661, 0.3337, 0.9996], ["Si", 0.83, 0.6663, 0.9999], ["Si", 0.8307, 0.171, 0.9991], ["C", 0.1653, 0.6676, 0.0136], ["C", 0.3343, 0.0032, 0.0134], ["C", 0.1639, 0.1661, 0.0134], ["C", 0.3294, 0.5005, 0.0139], ["C", 0.4994, 0.8339, 0.0139], ["C", 0.4943, 0.3341, 0.0132], ["C", 0.6651, 0.6669, 0.0151], ["C", 0.8325, 0.0026, 0.0131], ["C", 0.6653, 0.1685, 0.0143], ["C", 0.8305, 0.4996, 0.0143], ["C", 0.9984, 0.8353, 0.014], ["C", 0.9988, 0.3341, 0.0139], ["Si", 0.1665, 0.6667, 0.057], ["Si", 0.3339, 0.0011, 0.0569], ["Si", 0.1663, 0.1664, 0.0569], ["Si", 0.3326, 0.5001, 0.057], ["Si", 0.4998, 0.8334, 0.057], ["Si", 0.4986, 0.3332, 0.0568], ["Si", 0.6663, 0.6665, 0.0575], ["Si", 0.8334, 0.0006, 0.0568], ["Si", 0.6665, 0.1668, 0.0571], ["Si", 0.8328, 0.4998, 0.0572], ["Si", 0.9997, 0.834, 0.0571], ["Si", 0.9998, 0.3333, 0.0572], ["C", 0.1667, 0.5, 0.0716], ["C", 0.3333, 0.8333, 0.0716], ["C", 0.1667, 1.0, 0.0716], ["C", 0.3333, 0.3333, 0.0716], ["C", 0.5, 0.6667, 0.0716], ["C", 0.5, 0.1667, 0.0716], ["C", 0.6667, 0.5, 0.0716], ["C", 0.8333, 0.8333, 0.0716], ["C", 0.6667, 1.0, 0.0716], ["C", 0.8333, 0.3333, 0.0716], ["C", 0.0, 0.6667, 0.0716], ["C", 0.0, 0.1667, 0.0716], ["Si", 0.1667, 0.5, 0.1148], ["Si", 0.3333, 0.8333, 0.1148], ["Si", 0.1667, 1.0, 0.1148], ["Si", 0.3333, 0.3333, 0.1148], ["Si", 0.5, 0.6667, 0.1148], ["Si", 0.5, 0.1667, 0.1148], ["Si", 0.6667, 0.5, 0.1148], ["Si", 0.8333, 0.8333, 0.1148], ["Si", 0.6667, 1.0, 0.1148], ["Si", 0.8333, 0.3333, 0.1148], ["Si", 0.0, 0.6667, 0.1148], ["Si", 0.0, 0.1667, 0.1148], ["C", 0.1667, 0.6667, 0.1291], ["C", 0.3333, 0.0, 0.1291], ["C", 0.1667, 0.1667, 0.1291], ["C", 0.3333, 0.5, 0.1291], ["C", 0.5, 0.8333, 0.1291], ["C", 0.5, 0.3333, 0.1291], ["C", 0.6667, 0.6667, 0.1291], ["C", 0.8333, 0.0, 0.1291], ["C", 0.6667, 0.1667, 0.1291], ["C", 0.8333, 0.5, 0.1291], ["C", 0.0, 0.8333, 0.1291], ["C", 0.0, 0.3333, 0.1291], ["Si", 0.1667, 0.6667, 0.1721], ["Si", 0.3333, 0.0, 0.1721], ["Si", 0.1667, 0.1667, 0.1721], ["Si", 0.3333, 0.5, 0.1721], ["Si", 0.5, 0.8333, 0.1721], ["Si", 0.5, 0.3333, 0.1721], ["Si", 0.6667, 0.6667, 0.1721], ["Si", 0.8333, 0.0, 0.1721], ["Si", 0.6667, 0.1667, 0.1721], ["Si", 0.8333, 0.5, 0.1721], ["Si", 0.0, 0.8333, 0.1721], ["Si", 0.0, 0.3333, 0.1721], ["C", 1.0, 0.5, 0.1864], ["C", 0.1667, 0.8333, 0.1864], ["C", 0.0, 0.0, 0.1864], ["C", 0.1667, 0.3333, 0.1864], ["C", 0.3333, 0.6667, 0.1864], ["C", 0.3333, 0.1667, 0.1864], ["C", 0.5, 0.5, 0.1864], ["C", 0.6667, 0.8333, 0.1864], ["C", 0.5, 1.0, 0.1864], ["C", 0.6667, 0.3333, 0.1864], ["C", 0.8333, 0.6667, 0.1864], ["C", 0.8333, 0.1667, 0.1864], ["Si", 1.0, 0.5, 0.2295], ["Si", 0.1667, 0.8333, 0.2295], ["Si", 0.0, 0.0, 0.2295], ["Si", 0.1667, 0.3333, 0.2295], ["Si", 0.3333, 0.6667, 0.2295], ["Si", 0.3333, 0.1667, 0.2295], ["Si", 0.5, 0.5, 0.2295], ["Si", 0.6667, 0.8333, 0.2295], ["Si", 0.5, 1.0, 0.2295], ["Si", 0.6667, 0.3333, 0.2295], ["Si", 0.8333, 0.6667, 0.2295], ["Si", 0.8333, 0.1667, 0.2295], ["C", 0.1667, 0.6667, 0.2439], ["C", 0.3333, 0.0, 0.2439], ["C", 0.1667, 0.1667, 0.2439], ["C", 0.3333, 0.5, 0.2439], ["C", 0.5, 0.8333, 0.2439], ["C", 0.5, 0.3333, 0.2439], ["C", 0.6667, 0.6667, 0.2439], ["C", 0.8333, 0.0, 0.2439], ["C", 0.6667, 0.1667, 0.2439], ["C", 0.8333, 0.5, 0.2439], ["C", 0.0, 0.8333, 0.2439], ["C", 0.0, 0.3333, 0.2439], ["H", 0.1667, 0.6667, 0.2683], ["H", 0.3333, 0.0, 0.2683], ["H", 0.1667, 0.1667, 0.2683], ["H", 0.3333, 0.5, 0.2683], ["H", 0.5, 0.8333, 0.2683], ["H", 0.5, 0.3333, 0.2683], ["H", 0.6667, 0.6667, 0.2683], ["H", 0.8333, 0.0, 0.2683], ["H", 0.6667, 0.1667, 0.2683], ["H", 0.8333, 0.5, 0.2683], ["H", 0.0, 0.8333, 0.2683], ["H", 0.0, 0.3333, 0.2683], ["Lu", 0.4001, 0.5101, 0.7512], ["O", 0.8257, 0.7027, 0.6615], ["O", 0.3037, 0.3781, 0.8401], ["Nb", 0.0867, 0.8111, 0.8014], ["O", 0.7509, 0.1668, 0.8969], ["O", 0.6005, 0.5923, 0.906], ["Nb", 0.4957, 0.0556, 0.8026], ["Nb", 0.1772, 0.6606, 0.6917], ["O", 0.445, 0.0123, 0.8833], ["Lu", 0.6662, 0.6911, 0.6955], ["O", 0.6514, 0.3307, 0.963], ["O", 0.6044, 0.4929, 0.7762], ["O", 0.4982, 0.5276, 0.963], ["O", 0.8864, 0.8014, 0.8884], ["O", 0.9852, 0.3039, 0.8208], ["O", 0.979, 0.2841, 0.7332], ["O", 0.5957, 0.0465, 0.7207], ["O", 0.6008, 0.8483, 0.9095], ["O", 0.299, 0.2905, 0.7737], ["O", 0.4918, 0.1935, 0.8339], ["Nb", 0.5275, 0.6747, 0.9313], ["O", 0.2399, 0.3017, 0.7187], ["O", 0.6476, 0.3215, 0.6623], ["O", 0.337, 0.6697, 0.9613], ["O", 0.1816, 0.0234, 0.9068], ["Lu", 0.2623, 0.8077, 0.8649], ["Nb", 0.6662, 0.9352, 0.7396], ["Nb", 0.0352, 0.9771, 0.8743], ["O", 0.3356, 0.6589, 0.848], ["Lu", 0.7987, 0.3473, 0.9326], ["O", 0.5185, 0.9183, 0.7785], ["Nb", 0.1667, 0.1865, 0.9322], ["O", 0.5064, 0.0039, 0.9618], ["O", 0.8544, 0.1744, 0.663], ["Lu", 0.847, 0.0708, 0.8155], ["O", 0.198, 0.7746, 0.9099], ["Lu", 0.9881, 0.7673, 0.9317], ["O", 0.011, 0.0735, 0.843], ["Lu", 0.1588, 0.5775, 0.929], ["O", 0.1118, 0.8843, 0.8467], ["O", 0.5192, 0.4764, 0.7137], ["Lu", 0.4441, 0.3419, 0.8131], ["O", 0.2073, 0.8218, 0.7118], ["Lu", 0.739, 0.5486, 0.8816], ["O", 0.8314, 0.7045, 0.7221], ["Nb", 0.6177, 0.1799, 0.8712], ["Nb", 0.059, 0.4637, 0.7484], ["O", 0.831, 0.6695, 0.9634], ["O", 0.8285, 0.1826, 0.9615], ["O", 0.4021, 0.1843, 0.7134], ["O", 0.3433, 0.1901, 0.6592], ["Lu", 0.9918, 0.1555, 0.6959], ["Nb", 0.9405, 0.4436, 0.8233], ["O", 0.4993, 0.646, 0.793], ["Nb", 0.2608, 0.1331, 0.7493], ["O", 0.0863, 0.6395, 0.83], ["O", 0.9977, 0.0054, 0.9601], ["Lu", 0.784, 0.5221, 0.7478], ["Nb", 0.2702, 0.4766, 0.8709], ["O", 0.9926, 0.4906, 0.9625], ["O", 0.0312, 0.52, 0.6624], ["O", 0.6172, 0.3202, 0.8955], ["O", 0.6248, 0.5369, 0.8379], ["O", 0.782, 0.9402, 0.7063], ["O", 0.3262, 0.8993, 0.818], ["O", 0.6695, 0.8291, 0.9629], ["O", 0.7487, 0.8444, 0.8242], ["O", 0.3485, 0.595, 0.9071], ["O", 0.1602, 0.3207, 0.9613], ["O", 0.2132, 0.5058, 0.7767], ["O", 0.7828, 0.3931, 0.8477], ["O", 0.31, 0.157, 0.9594], ["O", 0.9913, 0.097, 0.9061], ["O", 0.9061, 0.5578, 0.9098], ["O", 0.1547, 0.7306, 0.7747], ["O", 0.9943, 0.5588, 0.7217], ["O", 0.8085, 0.0162, 0.7689], ["Lu", 0.3356, 0.706, 0.8], ["O", 0.1546, 0.9891, 0.7809], ["O", 0.9039, 0.4481, 0.78], ["Nb", 0.5741, 0.1844, 0.6972], ["O", 0.4455, 0.1476, 0.7729], ["O", 0.6678, 0.1046, 0.8283], ["O", 0.1921, 0.3302, 0.6626], ["Lu", 0.3484, 0.9887, 0.9326], ["Nb", 0.3688, 0.3398, 0.6873], ["O", 0.8823, 0.7072, 0.7928], ["O", 0.5492, 0.7333, 0.7332], ["O", 0.7017, 0.3322, 0.7207], ["Lu", 0.7848, 0.0128, 0.9304], ["O", 0.4961, 0.5123, 0.6596], ["O", 0.3289, 0.6866, 0.6619], ["O", 0.1404, 0.8062, 0.6593], ["O", 0.0968, 0.0352, 0.7242], ["O", 0.5107, 0.0325, 0.6629], ["Lu", 0.0215, 0.8463, 0.6954], ["O", 0.2626, 0.3194, 0.9026], ["Nb", 0.6794, 0.6685, 0.8067], ["O", 0.0148, 0.0067, 0.6623], ["O", 0.1689, 0.8416, 0.9631], ["O", 0.0916, 0.4478, 0.8806], ["O", 0.2353, 0.5596, 0.7196]]}, "structure_after_r2scan": {"lattice_angstrom": [[9.228, 5.328, 0.0], [-9.228, 5.328, 0.0], [0.0, 0.0, 43.882]], "sites_fractional": [["Si", 0.0043, 0.5041, 0.6265], ["Si", 0.1652, 0.8294, 0.6239], ["Si", 0.003, 0.9991, 0.6246], ["Si", 0.1619, 0.3313, 0.6251], ["Si", 0.3301, 0.6674, 0.6249], ["Si", 0.3291, 0.1642, 0.623], ["Si", 0.4972, 0.497, 0.6242], ["Si", 0.6659, 0.8343, 0.6168], ["Si", 0.5014, 0.0022, 0.6247], ["Si", 0.6598, 0.3288, 0.6255], ["Si", 0.8385, 0.672, 0.6248], ["Si", 0.8283, 0.1685, 0.6275], ["C", 0.1664, 0.6657, 0.6091], ["C", 0.3327, 0.9982, 0.6104], ["C", 0.1643, 0.1664, 0.6093], ["C", 0.3322, 0.5001, 0.6113], ["C", 0.4985, 0.8334, 0.6102], ["C", 0.4979, 0.333, 0.6095], ["C", 0.6658, 0.6659, 0.6106], ["C", 0.8341, 0.0025, 0.6115], ["C", 0.6662, 0.1676, 0.6103], ["C", 0.8317, 0.4997, 0.6128], ["C", 0.0014, 0.8345, 0.6092], ["C", 0.9956, 0.3329, 0.6114], ["Si", 0.166, 0.6656, 0.567], ["Si", 0.3332, 0.9997, 0.5673], ["Si", 0.1664, 0.1663, 0.567], ["Si", 0.332, 0.4991, 0.5677], ["Si", 0.499, 0.8333, 0.5664], ["Si", 0.4992, 0.3329, 0.5669], ["Si", 0.6662, 0.6658, 0.5664], ["Si", 0.8341, 0.0013, 0.5669], ["Si", 0.6672, 0.1678, 0.5675], ["Si", 0.8335, 0.4995, 0.5683], ["Si", 0.0008, 0.8335, 0.5669], ["Si", 0.9991, 0.3335, 0.5681], ["C", 0.1667, 0.5, 0.5529], ["C", 0.3333, 0.8333, 0.5529], ["C", 0.1667, 1.0, 0.5529], ["C", 0.3333, 0.3333, 0.5529], ["C", 0.5, 0.6667, 0.5529], ["C", 0.5, 0.1667, 0.5529], ["C", 0.6667, 0.5, 0.5529], ["C", 0.8333, 0.8333, 0.5529], ["C", 0.6667, 1.0, 0.5529], ["C", 0.8333, 0.3333, 0.5529], ["C", 0.0, 0.6667, 0.5529], ["C", 0.0, 0.1667, 0.5529], ["Si", 0.1667, 0.5, 0.5097], ["Si", 0.3333, 0.8333, 0.5097], ["Si", 0.1667, 1.0, 0.5097], ["Si", 0.3333, 0.3333, 0.5097], ["Si", 0.5, 0.6667, 0.5097], ["Si", 0.5, 0.1667, 0.5097], ["Si", 0.6667, 0.5, 0.5097], ["Si", 0.8333, 0.8333, 0.5097], ["Si", 0.6667, 1.0, 0.5097], ["Si", 0.8333, 0.3333, 0.5097], ["Si", 0.0, 0.6667, 0.5097], ["Si", 0.0, 0.1667, 0.5097], ["C", 0.1667, 0.6667, 0.4954], ["C", 0.3333, 0.0, 0.4954], ["C", 0.1667, 0.1667, 0.4954], ["C", 0.3333, 0.5, 0.4954], ["C", 0.5, 0.8333, 0.4954], ["C", 0.5, 0.3333, 0.4954], ["C", 0.6667, 0.6667, 0.4954], ["C", 0.8333, 0.0, 0.4954], ["C", 0.6667, 0.1667, 0.4954], ["C", 0.8333, 0.5, 0.4954], ["C", 0.0, 0.8333, 0.4954], ["C", 0.0, 0.3333, 0.4954], ["Si", 0.1667, 0.6667, 0.4524], ["Si", 0.3333, 0.0, 0.4524], ["Si", 0.1667, 0.1667, 0.4524], ["Si", 0.3333, 0.5, 0.4524], ["Si", 0.5, 0.8333, 0.4524], ["Si", 0.5, 0.3333, 0.4524], ["Si", 0.6667, 0.6667, 0.4524], ["Si", 0.8333, 0.0, 0.4524], ["Si", 0.6667, 0.1667, 0.4524], ["Si", 0.8333, 0.5, 0.4524], ["Si", 0.0, 0.8333, 0.4524], ["Si", 0.0, 0.3333, 0.4524], ["C", 1.0, 0.5, 0.4381], ["C", 0.1667, 0.8333, 0.4381], ["C", 0.0, 0.0, 0.4381], ["C", 0.1667, 0.3333, 0.4381], ["C", 0.3333, 0.6667, 0.4381], ["C", 0.3333, 0.1667, 0.4381], ["C", 0.5, 0.5, 0.4381], ["C", 0.6667, 0.8333, 0.4381], ["C", 0.5, 1.0, 0.4381], ["C", 0.6667, 0.3333, 0.4381], ["C", 0.8333, 0.6667, 0.4381], ["C", 0.8333, 0.1667, 0.4381], ["Si", 1.0, 0.5, 0.395], ["Si", 0.1667, 0.8333, 0.395], ["Si", 0.0, 0.0, 0.395], ["Si", 0.1667, 0.3333, 0.395], ["Si", 0.3333, 0.6667, 0.395], ["Si", 0.3333, 0.1667, 0.395], ["Si", 0.5, 0.5, 0.395], ["Si", 0.6667, 0.8333, 0.395], ["Si", 0.5, 1.0, 0.395], ["Si", 0.6667, 0.3333, 0.395], ["Si", 0.8333, 0.6667, 0.395], ["Si", 0.8333, 0.1667, 0.395], ["C", 0.1667, 0.6667, 0.3806], ["C", 0.3333, 0.0, 0.3806], ["C", 0.1667, 0.1667, 0.3806], ["C", 0.3333, 0.5, 0.3806], ["C", 0.5, 0.8333, 0.3806], ["C", 0.5, 0.3333, 0.3806], ["C", 0.6667, 0.6667, 0.3806], ["C", 0.8333, 0.0, 0.3806], ["C", 0.6667, 0.1667, 0.3806], ["C", 0.8333, 0.5, 0.3806], ["C", 0.0, 0.8333, 0.3806], ["C", 0.0, 0.3333, 0.3806], ["H", 0.1667, 0.6667, 0.3562], ["H", 0.3333, 0.0, 0.3562], ["H", 0.1667, 0.1667, 0.3562], ["H", 0.3333, 0.5, 0.3562], ["H", 0.5, 0.8333, 0.3562], ["H", 0.5, 0.3333, 0.3562], ["H", 0.6667, 0.6667, 0.3562], ["H", 0.8333, 0.0, 0.3562], ["H", 0.6667, 0.1667, 0.3562], ["H", 0.8333, 0.5, 0.3562], ["H", 0.0, 0.8333, 0.3562], ["H", 0.0, 0.3333, 0.3562], ["Si", 0.0033, 0.4994, 0.001], ["Si", 0.1639, 0.831, 0.0006], ["Si", 0.0024, 0.0015, 0.0004], ["Si", 0.1671, 0.3288, 0.999], ["Si", 0.3339, 0.6707, 0.9995], ["Si", 0.3341, 0.1645, 0.001], ["Si", 0.4991, 0.5008, 0.0009], ["Si", 0.6647, 0.8282, 0.0], ["Si", 0.5059, 0.005, 0.999], ["Si", 0.6674, 0.3375, 0.0007], ["Si", 0.8299, 0.6667, 0.9992], ["Si", 0.8337, 0.1656, 0.9998], ["C", 0.1676, 0.6673, 0.015], ["C", 0.3346, 0.9984, 0.0138], ["C", 0.1682, 0.1658, 0.0147], ["C", 0.3306, 0.5001, 0.0134], ["C", 0.5017, 0.8354, 0.0136], ["C", 0.4982, 0.3328, 0.0145], ["C", 0.6657, 0.6652, 0.0152], ["C", 0.8331, 0.9982, 0.0136], ["C", 0.6694, 0.1693, 0.0143], ["C", 0.8365, 0.5028, 0.0143], ["C", 0.9986, 0.8336, 0.014], ["C", 0.0014, 0.331, 0.0138], ["Si", 0.1669, 0.6668, 0.0575], ["Si", 0.3337, 0.9995, 0.0571], ["Si", 0.1669, 0.1667, 0.0575], ["Si", 0.3322, 0.4999, 0.0569], ["Si", 0.5002, 0.8338, 0.0569], ["Si", 0.4994, 0.3332, 0.0574], ["Si", 0.6667, 0.6664, 0.0576], ["Si", 0.833, 0.9995, 0.057], ["Si", 0.6672, 0.167, 0.0571], ["Si", 0.8341, 0.5008, 0.0571], ["Si", 0.9994, 0.8331, 0.0571], ["Si", 0.0003, 0.3327, 0.0571], ["C", 0.1667, 0.5, 0.0716], ["C", 0.3333, 0.8333, 0.0716], ["C", 0.1667, 1.0, 0.0716], ["C", 0.3333, 0.3333, 0.0716], ["C", 0.5, 0.6667, 0.0716], ["C", 0.5, 0.1667, 0.0716], ["C", 0.6667, 0.5, 0.0716], ["C", 0.8333, 0.8333, 0.0716], ["C", 0.6667, 1.0, 0.0716], ["C", 0.8333, 0.3333, 0.0716], ["C", 0.0, 0.6667, 0.0716], ["C", 0.0, 0.1667, 0.0716], ["Si", 0.1667, 0.5, 0.1148], ["Si", 0.3333, 0.8333, 0.1148], ["Si", 0.1667, 1.0, 0.1148], ["Si", 0.3333, 0.3333, 0.1148], ["Si", 0.5, 0.6667, 0.1148], ["Si", 0.5, 0.1667, 0.1148], ["Si", 0.6667, 0.5, 0.1148], ["Si", 0.8333, 0.8333, 0.1148], ["Si", 0.6667, 1.0, 0.1148], ["Si", 0.8333, 0.3333, 0.1148], ["Si", 0.0, 0.6667, 0.1148], ["Si", 0.0, 0.1667, 0.1148], ["C", 0.1667, 0.6667, 0.1291], ["C", 0.3333, 0.0, 0.1291], ["C", 0.1667, 0.1667, 0.1291], ["C", 0.3333, 0.5, 0.1291], ["C", 0.5, 0.8333, 0.1291], ["C", 0.5, 0.3333, 0.1291], ["C", 0.6667, 0.6667, 0.1291], ["C", 0.8333, 0.0, 0.1291], ["C", 0.6667, 0.1667, 0.1291], ["C", 0.8333, 0.5, 0.1291], ["C", 0.0, 0.8333, 0.1291], ["C", 0.0, 0.3333, 0.1291], ["Si", 0.1667, 0.6667, 0.1721], ["Si", 0.3333, 0.0, 0.1721], ["Si", 0.1667, 0.1667, 0.1721], ["Si", 0.3333, 0.5, 0.1721], ["Si", 0.5, 0.8333, 0.1721], ["Si", 0.5, 0.3333, 0.1721], ["Si", 0.6667, 0.6667, 0.1721], ["Si", 0.8333, 0.0, 0.1721], ["Si", 0.6667, 0.1667, 0.1721], ["Si", 0.8333, 0.5, 0.1721], ["Si", 0.0, 0.8333, 0.1721], ["Si", 0.0, 0.3333, 0.1721], ["C", 1.0, 0.5, 0.1864], ["C", 0.1667, 0.8333, 0.1864], ["C", 0.0, 0.0, 0.1864], ["C", 0.1667, 0.3333, 0.1864], ["C", 0.3333, 0.6667, 0.1864], ["C", 0.3333, 0.1667, 0.1864], ["C", 0.5, 0.5, 0.1864], ["C", 0.6667, 0.8333, 0.1864], ["C", 0.5, 1.0, 0.1864], ["C", 0.6667, 0.3333, 0.1864], ["C", 0.8333, 0.6667, 0.1864], ["C", 0.8333, 0.1667, 0.1864], ["Si", 1.0, 0.5, 0.2295], ["Si", 0.1667, 0.8333, 0.2295], ["Si", 0.0, 0.0, 0.2295], ["Si", 0.1667, 0.3333, 0.2295], ["Si", 0.3333, 0.6667, 0.2295], ["Si", 0.3333, 0.1667, 0.2295], ["Si", 0.5, 0.5, 0.2295], ["Si", 0.6667, 0.8333, 0.2295], ["Si", 0.5, 1.0, 0.2295], ["Si", 0.6667, 0.3333, 0.2295], ["Si", 0.8333, 0.6667, 0.2295], ["Si", 0.8333, 0.1667, 0.2295], ["C", 0.1667, 0.6667, 0.2439], ["C", 0.3333, 0.0, 0.2439], ["C", 0.1667, 0.1667, 0.2439], ["C", 0.3333, 0.5, 0.2439], ["C", 0.5, 0.8333, 0.2439], ["C", 0.5, 0.3333, 0.2439], ["C", 0.6667, 0.6667, 0.2439], ["C", 0.8333, 0.0, 0.2439], ["C", 0.6667, 0.1667, 0.2439], ["C", 0.8333, 0.5, 0.2439], ["C", 0.0, 0.8333, 0.2439], ["C", 0.0, 0.3333, 0.2439], ["H", 0.1667, 0.6667, 0.2683], ["H", 0.3333, 0.0, 0.2683], ["H", 0.1667, 0.1667, 0.2683], ["H", 0.3333, 0.5, 0.2683], ["H", 0.5, 0.8333, 0.2683], ["H", 0.5, 0.3333, 0.2683], ["H", 0.6667, 0.6667, 0.2683], ["H", 0.8333, 0.0, 0.2683], ["H", 0.6667, 0.1667, 0.2683], ["H", 0.8333, 0.5, 0.2683], ["H", 0.0, 0.8333, 0.2683], ["H", 0.0, 0.3333, 0.2683], ["Lu", 0.4583, 0.4559, 0.752], ["O", 0.8434, 0.6967, 0.6612], ["O", 0.3319, 0.3175, 0.8428], ["Nb", 0.1198, 0.7511, 0.8032], ["O", 0.7436, 0.0873, 0.8988], ["O", 0.6211, 0.5047, 0.9066], ["Nb", 0.5155, 0.9869, 0.8033], ["Nb", 0.187, 0.6657, 0.6922], ["O", 0.4403, 0.9095, 0.8857], ["Lu", 0.693, 0.662, 0.6961], ["O", 0.6664, 0.3464, 0.9644], ["O", 0.6364, 0.4309, 0.7773], ["O", 0.5015, 0.512, 0.9641], ["O", 0.9249, 0.7137, 0.8893], ["O", 0.9969, 0.2354, 0.8222], ["O", 0.0331, 0.2771, 0.7318], ["O", 0.6278, 0.0032, 0.722], ["O", 0.7061, 0.7955, 0.906], ["O", 0.3378, 0.2209, 0.7693], ["O", 0.5005, 0.1167, 0.8344], ["Nb", 0.5903, 0.6317, 0.9287], ["O", 0.3297, 0.3355, 0.712], ["O", 0.6287, 0.3023, 0.6627], ["O", 0.3307, 0.6823, 0.9619], ["O", 0.2231, 0.9901, 0.908], ["Lu", 0.2572, 0.6989, 0.8669], ["Nb", 0.6953, 0.8885, 0.7421], ["Nb", 0.061, 0.9024, 0.8775], ["O", 0.387, 0.6076, 0.8476], ["Lu", 0.7254, 0.2438, 0.9342], ["O", 0.5473, 0.8557, 0.7791], ["Nb", 0.1852, 0.1324, 0.9327], ["O", 0.515, 0.0176, 0.9614], ["O", 0.8188, 0.1578, 0.6651], ["Lu", 0.8678, 0.0017, 0.8197], ["O", 0.178, 0.6802, 0.911], ["Lu", 0.9726, 0.641, 0.9352], ["O", 0.0321, 0.9906, 0.8451], ["Lu", 0.1879, 0.4969, 0.9339], ["O", 0.1406, 0.8133, 0.8473], ["O", 0.608, 0.4501, 0.7162], ["Lu", 0.465, 0.2726, 0.8134], ["O", 0.2173, 0.8286, 0.7154], ["Lu", 0.7551, 0.465, 0.8785], ["O", 0.8665, 0.6845, 0.7226], ["Nb", 0.6038, 0.0764, 0.8718], ["Nb", 0.1162, 0.459, 0.7463], ["O", 0.8239, 0.6693, 0.962], ["O", 0.8318, 0.1585, 0.962], ["O", 0.4594, 0.1498, 0.7129], ["O", 0.3287, 0.1631, 0.6601], ["Lu", 0.9993, 0.1594, 0.6909], ["Nb", 0.9574, 0.3794, 0.8185], ["O", 0.538, 0.5913, 0.793], ["Nb", 0.2942, 0.0562, 0.747], ["O", 0.1102, 0.5673, 0.8293], ["O", 0.0131, 0.0167, 0.9622], ["Lu", 0.8114, 0.4817, 0.7422], ["Nb", 0.3244, 0.4356, 0.8731], ["O", 0.0189, 0.5006, 0.9636], ["O", 0.0328, 0.5258, 0.6631], ["O", 0.6015, 0.23, 0.8909], ["O", 0.631, 0.4666, 0.8384], ["O", 0.8141, 0.908, 0.708], ["O", 0.3505, 0.8291, 0.8192], ["O", 0.6643, 0.8168, 0.9625], ["O", 0.7679, 0.7733, 0.8278], ["O", 0.4055, 0.5789, 0.9093], ["O", 0.1679, 0.3141, 0.9611], ["O", 0.2656, 0.46, 0.7716], ["O", 0.8021, 0.3415, 0.8419], ["O", 0.32, 0.1521, 0.9629], ["O", 0.0123, 0.0266, 0.9049], ["O", 0.8754, 0.4363, 0.9117], ["O", 0.185, 0.6638, 0.776], ["O", 0.0257, 0.5458, 0.722], ["O", 0.8346, 0.9642, 0.772], ["Lu", 0.3735, 0.6457, 0.8001], ["O", 0.1876, 0.9228, 0.7795], ["O", 0.936, 0.3996, 0.776], ["Nb", 0.6315, 0.1412, 0.6948], ["O", 0.4823, 0.0843, 0.7727], ["O", 0.6783, 0.0251, 0.8321], ["O", 0.1471, 0.3191, 0.6616], ["Lu", 0.3357, 0.8771, 0.9342], ["Nb", 0.4541, 0.3142, 0.6883], ["O", 0.9163, 0.6507, 0.7965], ["O", 0.5787, 0.6861, 0.7348], ["O", 0.7648, 0.2979, 0.7146], ["Lu", 0.8228, 0.9823, 0.9324], ["O", 0.5156, 0.4958, 0.6621], ["O", 0.3339, 0.689, 0.6614], ["O", 0.1551, 0.8142, 0.6605], ["O", 0.1471, 0.0447, 0.7234], ["O", 0.5211, 0.0061, 0.6613], ["Lu", 0.0312, 0.8532, 0.695], ["O", 0.2804, 0.2883, 0.9071], ["Nb", 0.7101, 0.6046, 0.8084], ["O", 0.008, 0.9998, 0.6615], ["O", 0.1545, 0.8218, 0.9631], ["O", 0.1541, 0.4315, 0.8807], ["O", 0.2713, 0.5826, 0.7175]]}, "definitions": "The barrier for holes is the channel's valence edge less the insulator's, and that for electrons is the insulator's conduction edge less the channel's. By our own rule, the glass's valence edge passes over one filled level for every 20 anions, which in oxides usually puts it 0.2 to 0.7 eV under the highest, and with nitrogen can put it further. Its conduction edge passes over up to as many empty levels that are spread over fewer than ten atoms.", "run_times": ["r²SCAN and HSE06 on the channel's crystal (8 atoms): 8 s on 16 vCPUs (Intel Xeon).", "melt, quench and vibrations of the glass with PET-MAD, 6 runs (102 atoms): 2,126 to 3,029 s each on 4 vCPUs (AMD EPYC).", "r²SCAN relaxation of the glass in the DFT code, 6 runs (102 atoms): 241 to 834 s each on 16 vCPUs (AMD EPYC, Intel Xeon).", "levels of the glass in the DFT code, once with HSE06 and twice with dielectric-dependent PBE0, 6 runs (102 atoms): 378 to 682 s each on 16 vCPUs (AMD EPYC, Intel Xeon).", "melt and quench of the insulator on the channel with PET-MAD, 10 runs (270 atoms): 638 to 2,855 s each on 16 vCPUs (AMD EPYC, Intel Xeon).", "r²SCAN relaxation of the stack in the DFT code, 10 runs (366 atoms): 293 to 807 s each on 16 vCPUs (AMD EPYC, Intel Xeon)."]}